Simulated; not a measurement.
{"formula": "Ba(OH)I·4H2O", "space_group": "P-1", "property": "electric field gradients and quadrupole couplings", "method": {"name": "r²SCAN+rVV10", "program": "dft", "known_error": "In our tests on 74 crystals, 83 quadrupole couplings of various elements lay typically 10% from the measured ones, and within 25% four times in five, though small ones can be far off."}, "notes": ["The gradients are for atoms at rest. Vzz is the tensor's principal value of largest size. A coupling is the size of eQVzz/h, for the isotope's tabulated quadrupole moment Q (Stone, IAEA, INDC(NDS)-0833, 2021). A site's number counts its element's sites in the structure's order.", "Spin–orbit coupling is left out, which can move the gradients at and beside I. In our tests it moved some heavy elements' by next to nothing, and Bi's in Bi₂Se₃ by over half.", "Our tests had no ²H. Where water or a CH₃, NH₃ or NH₄ group turns, a measured coupling is an average, and can be far smaller.", "The remaining notes are on the crystal's structure and ground state.", "The gap in r²SCAN+rVV10 is typically 20 to 30% too narrow, by our tests.", "With spin–orbit coupling a gap in r²SCAN+rVV10 is usually too narrow, so it needn't be nearer the real one than the gap without."], "caution": "Some of these results are doubtful; see the notes after them.", "values": {"sites": {"Ba": {"Vzz_1e21_V_per_m2": 8.75, "asymmetry": 0.29, "isotope": "137Ba", "quadrupole_coupling_size_MHz": 49.9, "highest_NQR_line_MHz": 25.3}, "O1": {"Vzz_1e21_V_per_m2": -12.7, "asymmetry": 0.9, "isotope": "17O", "quadrupole_coupling_size_MHz": 7.89, "highest_NQR_line_MHz": 2.12}, "O2": {"Vzz_1e21_V_per_m2": -12.7, "asymmetry": 0.89, "isotope": "17O", "quadrupole_coupling_size_MHz": 7.84, "highest_NQR_line_MHz": 2.11}, "O3": {"Vzz_1e21_V_per_m2": -11.8, "asymmetry": 0.95, "isotope": "17O", "quadrupole_coupling_size_MHz": 7.3, "highest_NQR_line_MHz": 1.95}, "O4": {"Vzz_1e21_V_per_m2": -13.0, "asymmetry": 0.86, "isotope": "17O", "quadrupole_coupling_size_MHz": 8.04, "highest_NQR_line_MHz": 2.17}, "O5": {"Vzz_1e21_V_per_m2": 12.0, "asymmetry": 0.22, "isotope": "17O", "quadrupole_coupling_size_MHz": 7.44, "highest_NQR_line_MHz": 2.21}, "H1": {"Vzz_1e21_V_per_m2": 3.98, "asymmetry": 0.1, "isotope": "2H", "quadrupole_coupling_size_MHz": 0.275, "highest_NQR_line_MHz": 0.213}, "H2": {"Vzz_1e21_V_per_m2": 3.82, "asymmetry": 0.09, "isotope": "2H", "quadrupole_coupling_size_MHz": 0.264, "highest_NQR_line_MHz": 0.204}, "H3": {"Vzz_1e21_V_per_m2": 4.0, "asymmetry": 0.11, "isotope": "2H", "quadrupole_coupling_size_MHz": 0.276, "highest_NQR_line_MHz": 0.215}, "H4": {"Vzz_1e21_V_per_m2": 2.38, "asymmetry": 0.16, "isotope": "2H", "quadrupole_coupling_size_MHz": 0.164, "highest_NQR_line_MHz": 0.13}, "H5": {"Vzz_1e21_V_per_m2": 2.21, "asymmetry": 0.17, "isotope": "2H", "quadrupole_coupling_size_MHz": 0.152, "highest_NQR_line_MHz": 0.121}, "H6": {"Vzz_1e21_V_per_m2": 2.22, "asymmetry": 0.15, "isotope": "2H", "quadrupole_coupling_size_MHz": 0.153, "highest_NQR_line_MHz": 0.121}, "H7": {"Vzz_1e21_V_per_m2": 2.91, "asymmetry": 0.14, "isotope": "2H", "quadrupole_coupling_size_MHz": 0.201, "highest_NQR_line_MHz": 0.158}, "H8": {"Vzz_1e21_V_per_m2": 4.26, "asymmetry": 0.02, "isotope": "2H", "quadrupole_coupling_size_MHz": 0.295, "highest_NQR_line_MHz": 0.222}, "H9": {"Vzz_1e21_V_per_m2": 3.89, "asymmetry": 0.11, "isotope": "2H", "quadrupole_coupling_size_MHz": 0.269, "highest_NQR_line_MHz": 0.209}, "I": {"Vzz_1e21_V_per_m2": 4.88, "asymmetry": 0.72, "Vzz_axis": "at 23° to the line to its nearest atom, an H", "isotope": "127I", "quadrupole_coupling_size_MHz": 81.3, "highest_NQR_line_MHz": 22.5}}}, "structure": {"cell": {"a": 6.23, "b": 8.002, "c": 8.017, "alpha": 90.59, "beta": 107.17, "gamma": 90.56}, "sites": [["Ba", "2i", 0.1742, 0.0402, 0.2804], ["O", "2i", 0.159, 0.8455, 0.571], ["O", "2i", 0.1859, 0.8377, 0.9948], ["O", "2i", 0.2118, 0.1741, 0.8356], ["O", "2i", 0.4423, 0.1636, 0.603], ["O", "2i", 0.4921, 0.1821, 0.1502], ["H", "2i", 0.1297, 0.7301, 0.5309], ["H", "2i", 0.1476, 0.2856, 0.8231], ["H", "2i", 0.1609, 0.7239, 0.0264], ["H", "2i", 0.297, 0.8395, 0.6757], ["H", "2i", 0.3156, 0.8293, 0.9426], ["H", "2i", 0.3226, 0.1723, 0.9574], ["H", "2i", 0.3596, 0.1678, 0.6916], ["H", "2i", 0.4712, 0.2998, 0.1698], ["H", "2i", 0.5035, 0.276, 0.6033], ["I", "2i", 0.1667, 0.4978, 0.2855]], "relaxed_in": "r²SCAN+rVV10", "starting_structure": "a measured one from the Crystallography Open Database"}, "ground_state": {"method": "r²SCAN+rVV10", "program": "dft", "energy_above_hull_meV_per_atom": 0, "magnetic_order": "none"}, "notes_on_the_results": {"notes": ["By Löwdin's projections, I's p orbital along the axis of Vzz holds 1.81 electrons, and the two across it 1.88 each on average. These counts move charge from anions to cations, so they compare only between sites with like neighbours, and to about 0.03 electron. In our tests an imbalance of under 0.2 electron followed the gradient poorly.", "Where the asymmetry is near 1, Vzz's sign and axis say little."]}, "run_times": {"this_property": ["r²SCAN+rVV10 single point with electric field gradients (32 atoms, 120 k-points): 17 s on 16 vCPUs (AMD EPYC).", "r²SCAN+rVV10 single point (32 atoms, 120 k-points): 27 s on 16 vCPUs (AMD EPYC).", "Together these used 12 vCPU-minutes."]}}